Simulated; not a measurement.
{"formula": "Ca6BiO8", "space_group": "Fm-3m", "property": "electric field gradients and quadrupole couplings", "method": {"name": "r²SCAN", "program": "dft", "known_error": "In our tests on 74 crystals, none a known magnet or with a U, 83 quadrupole couplings lay typically 10% from the measured ones, but small ones can be far off, and in four salts with nearly degenerate d orbitals Fe's Mössbauer splittings were mostly 1.6 to 3 times too large."}, "notes": ["The gradients are for atoms at rest. Vzz is the tensor's principal value of largest size. A coupling is the size of eQVzz/h, for the isotope's tabulated quadrupole moment Q (Stone, IAEA, INDC(NDS)-0833, 2021). A site's number counts its element's sites in the structure's order.", "Spin–orbit coupling is left out, which can move the gradients at and beside Bi. In our tests it moved some heavy elements' by next to nothing, and Bi's in Bi₂Se₃ by over half.", "The gradients are those of the magnetic state, whose order, uneven filling of the orbitals or slight distortion can give a site a gradient or an asymmetry that the structure's symmetry forbids. Where it makes a site's atoms differ, the largest is given. An NQR line leaves out the hyperfine field of that order, which would split it.", "The remaining notes are on the crystal's structure and ground state.", "Without a U, r²SCAN can turn an insulating oxide or halide with moments into a metal.", "r²SCAN can give a metal moments that are too large, or that the real one lacks, and can choose the wrong order."], "caution": "Some of these results are doubtful; see the notes after them.", "structure": {"cell": {"a": 9.632}, "sites": [["Ca", "24d", 0, 0.25, 0.25], ["Bi", "4a", 0, 0, 0], ["O", "8c", 0.25, 0.25, 0.25], ["O", "24e", 0.2325, 0, 0]], "relaxed_in": "r²SCAN", "starting_structure": "a calculated one from the Alexandria database"}, "values": {"sites": {"Ca": {"Vzz_1e21_V_per_m2": 1.32, "asymmetry": 0.47, "isotope": "43Ca", "quadrupole_coupling_size_MHz": 1.31, "highest_NQR_line_MHz": 0.273}, "Bi": {"Vzz_1e21_V_per_m2": 0.0}, "O1": {"Vzz_1e21_V_per_m2": 0.0}, "O2": {"Vzz_1e21_V_per_m2": 5.77, "asymmetry": 0.0, "Vzz_axis": "along ⟨100⟩ (towards a neighbouring Bi)", "isotope": "17O", "quadrupole_coupling_size_MHz": 3.57, "highest_NQR_line_MHz": 1.07}}}, "ground_state": {"method": "r²SCAN", "program": "dft", "energy_above_hull_meV_per_atom": 51, "magnetic_order": "ferromagnetic", "kind_of_order_is_decided_in_this_method": false}, "notes_on_the_results": {"notes": ["By Löwdin's projections, O2's p orbital along the axis of Vzz holds 1.56 electrons, and the two across it 1.74 each on average. These counts move charge from anions to cations, so they compare only between sites with like neighbours, and to about 0.03 electron. In our tests an imbalance of under 0.2 electron followed the gradient poorly.", "At Ca, a coarser mesh of k-points may change the gradient by up to a quarter, or by 0.04 × 10²¹ V/m² where it is small.", "The remaining notes are on the crystal's structure and ground state.", "The magnetic order is undecided, since the lowest states are too close to rank with confidence.", "The ground state's Fermi level lies about 1.1 eV above a gap of about 1.3 eV, with 1 electron between them for every 15 atoms, and about 0.4 eV below a gap of about 2.3 eV, with 1 hole between them for every 15 atoms.", "By the formula's charges, its Bi has a partly filled s shell, so in the real crystal those ions may split into two valences, and have no moments. In our tests the lowest forms of BaBiO₃, SrBiO₃ and BiO₂ had two Bi sites and no moments."]}, "run_times": {"this_property": ["r²SCAN single point with electric field gradients (15 atoms, 1,024 k-points, spin-polarised): 19 s on 16 vCPUs (AMD EPYC).", "r²SCAN single point with electric field gradients (15 atoms, 432 k-points, spin-polarised): 37 s on 4 vCPUs (AMD EPYC).", "r²SCAN single point (15 atoms, 432 k-points, spin-polarised): 37 s on 4 vCPUs (AMD EPYC).", "Together these used 10 vCPU-minutes."]}}